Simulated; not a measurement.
{"formula": "CuGa2Se3S", "space_group": "P1", "property": "electric field gradients and quadrupole couplings", "method": {"name": "r²SCAN", "program": "dft", "known_error": "In our tests on 74 crystals, none a known magnet or with a U, 83 quadrupole couplings lay typically 10% from the measured ones, but small ones can be far off, and in four salts with nearly degenerate d orbitals Fe's Mössbauer splittings were mostly 1.6 to 3 times too large."}, "notes": ["The gradients are for atoms at rest. Vzz is the tensor's principal value of largest size. A coupling is the size of eQVzz/h, for the isotope's tabulated quadrupole moment Q (Stone, IAEA, INDC(NDS)-0833, 2021). A site's number counts its element's sites in the structure's order."], "caution": "Some of these results are doubtful; see the notes after them.", "values": {"sites": {"Cu": {"Vzz_1e21_V_per_m2": -2.18, "asymmetry": 0.77, "Vzz_axis": "towards a neighbouring S", "isotope": "63Cu", "quadrupole_coupling_size_MHz": 11.6, "highest_NQR_line_MHz": 6.34}, "Ga1": {"Vzz_1e21_V_per_m2": -0.88, "asymmetry": 0.52, "isotope": "69Ga", "quadrupole_coupling_size_MHz": 3.65, "highest_NQR_line_MHz": 1.9}, "Ga2": {"Vzz_1e21_V_per_m2": -0.91, "asymmetry": 0.19, "isotope": "69Ga", "quadrupole_coupling_size_MHz": 3.78, "highest_NQR_line_MHz": 1.9}, "Se1": {"Vzz_1e21_V_per_m2": -15.0, "asymmetry": 0.72}, "Se2": {"Vzz_1e21_V_per_m2": -17.8, "asymmetry": 0.61}, "Se3": {"Vzz_1e21_V_per_m2": -16.7, "asymmetry": 0.59}, "S": {"Vzz_1e21_V_per_m2": -9.49, "asymmetry": 0.62, "isotope": "33S", "quadrupole_coupling_size_MHz": 15.9, "highest_NQR_line_MHz": 8.46}}}, "structure": {"cell": {"a": 5.392, "b": 5.442, "c": 6.544, "alpha": 65.7, "beta": 66.46, "gamma": 89.59}, "sites": [["Cu", "1a", 0, 0, 0], ["Ga", "1a", 0.5161, 0.4889, 0.9956], ["Ga", "1a", 0.7598, 0.2405, 0.4863], ["Se", "1a", 0.1405, 0.6268, 0.2567], ["Se", "1a", 0.3732, 0.3842, 0.7294], ["Se", "1a", 0.9122, 0.8587, 0.7307], ["S", "1a", 0.6324, 0.1139, 0.2434]], "relaxed_in": "r²SCAN", "starting_structure": "a calculated one from the Open Quantum Materials Database"}, "ground_state": {"method": "r²SCAN", "program": "dft", "energy_above_hull_meV_per_atom": 63, "magnetic_order": "ferromagnetic", "kind_of_order_is_decided_in_this_method": false}, "notes_on_the_results": {"notes": ["The run for the nuclei lost most of the crystal's weak moments, so its values aren't those of the magnetic state.", "By Löwdin's projections, Cu's d orbitals hold 9.66 electrons, and dxy + dx²−y² − (dxz + dyz)/2 − dz² is −0.01, with z along the axis of Vzz. These counts move charge from anions to cations, so they compare only between sites with like neighbours, and to about 0.03 electron. A positive imbalance makes Vzz more positive, but uneven p orbitals, which aren't counted, often outweigh it.", "At Ga1, Ga2, Se1, Se2, Se3 and S, a coarser mesh of k-points may change the gradient by up to a quarter, or by 0.04 × 10²¹ V/m² where it is small.", "The remaining notes are on the crystal's structure and ground state.", "The magnetic order is undecided, since the lowest states are too close to rank with confidence. DFT often gives a metal weak moments that the real one lacks, so this one's may not be real."]}, "run_times": {"this_property": ["r²SCAN single point with electric field gradients, 2 runs (7 atoms, spin-polarised): 5.3 min (1,320 k-points) and 18 min (2,925 k-points) on 16 vCPUs (AMD EPYC).", "r²SCAN single point (7 atoms, 648 k-points, spin-polarised): 2.6 min on 16 vCPUs (AMD EPYC).", "Together these used 6.8 vCPU-hours."]}}